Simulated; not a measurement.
{"formula": "Nb4Ir5Ga", "space_group": "Pmmm", "property": "electric field gradients and quadrupole couplings", "method": {"name": "r²SCAN", "program": "dft", "known_error": "These runs use's own PAW data, which differ from the ground state's."}, "notes": ["The gradients are for atoms at rest. Vzz is the tensor's principal value of largest size. A coupling is the size of eQVzz/h, for the isotope's tabulated quadrupole moment Q (Stone, IAEA, INDC(NDS)-0833, 2021). A site's number counts its element's sites in the structure's order.", "Spin–orbit coupling is left out, which can move the gradients at and beside Ir. In our tests it moved some heavy elements' by next to nothing, and Bi's in Bi₂Se₃ by over half."], "caution": "Some of these results are doubtful; see the notes after them.", "values": {"sites": {"Nb1": {"Vzz_1e21_V_per_m2": 0.47, "asymmetry": 0.68, "isotope": "93Nb", "quadrupole_coupling_size_MHz": 3.65, "highest_NQR_line_MHz": 0.585}, "Nb2": {"Vzz_1e21_V_per_m2": -1.76, "asymmetry": 0.91, "isotope": "93Nb", "quadrupole_coupling_size_MHz": 13.7, "highest_NQR_line_MHz": 2.11}, "Ir1": {"Vzz_1e21_V_per_m2": -2.74, "asymmetry": 0.11, "Vzz_axis": "along a (towards a neighbouring Ir)", "isotope": "191Ir", "quadrupole_coupling_size_MHz": 54.0, "highest_NQR_line_MHz": 27.1}, "Ir2": {"Vzz_1e21_V_per_m2": 7.54, "asymmetry": 0.6, "Vzz_axis": "along b", "isotope": "191Ir", "quadrupole_coupling_size_MHz": 149, "highest_NQR_line_MHz": 78.7}, "Ir3": {"Vzz_1e21_V_per_m2": 19.1, "asymmetry": 0.37, "Vzz_axis": "along b", "isotope": "191Ir", "quadrupole_coupling_size_MHz": 376, "highest_NQR_line_MHz": 192}, "Ga": {"Vzz_1e21_V_per_m2": 5.96, "asymmetry": 0.45, "isotope": "69Ga", "quadrupole_coupling_size_MHz": 24.6, "highest_NQR_line_MHz": 12.7}}}, "structure": {"cell": {"a": 2.864, "b": 3.8, "c": 14.291}, "sites": [["Nb", "2q", 0, 0, 0.0982], ["Nb", "2q", 0, 0, 0.3024], ["Ir", "1f", 0.5, 0.5, 0], ["Ir", "2t", 0.5, 0.5, 0.2011], ["Ir", "2t", 0.5, 0.5, 0.4043], ["Ga", "1c", 0, 0, 0.5]], "relaxed_in": "r²SCAN", "starting_structure": "a calculated one from the Alexandria database"}, "ground_state": {"method": "r²SCAN", "program": "dft", "energy_above_hull_meV_per_atom": 69, "magnetic_order": "none"}, "notes_on_the_results": {"notes": ["At Ir1, a coarser mesh of k-points changes the gradient by 6%.", "By Löwdin's projections in the DFT code, Ir1's d orbitals hold 7.89 electrons, and dxy + dx²−y² − (dxz + dyz)/2 − dz² is −0.01, with z along the axis of Vzz; Ir2's d orbitals hold 7.91 electrons, and dxy + dx²−y² − (dxz + dyz)/2 − dz² is −0.01, with z along the axis of Vzz; Ir3's d orbitals hold 7.99 electrons, and dxy + dx²−y² − (dxz + dyz)/2 − dz² is −0.01, with z along the axis of Vzz. These counts move charge from anions to cations, so they compare only between sites with like neighbours, and to about 0.03 electron. A positive imbalance makes Vzz more positive, but uneven p orbitals, which aren't counted, often outweigh it.", "The gradient at Ir1, Ir2 and Ir3 is less sure than the known error says.", "At Nb1, Nb2 and Ga, a coarser mesh of k-points may change the gradient by up to a quarter, or by 0.04 × 10²¹ V/m² where it is small.", "Where the asymmetry is near 1, Vzz's sign and axis say little."]}, "run_times": {"this_property": ["r²SCAN single point with electric field gradients (10 atoms, 2,400 k-points): 65 s on 4 vCPUs (Intel Xeon).", "r²SCAN single point with electric field gradients on a coarser k-mesh as a check (10 atoms, 1,152 k-points): 2.2 min on 4 vCPUs (Intel Xeon).", "r²SCAN single point (10 atoms, 588 k-points): 33 s on 4 vCPUs (AMD EPYC).", "Together these used 15 vCPU-minutes."]}}